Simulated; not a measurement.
{"formula": "BiRhO3", "space_group": "Pnma", "property": "band gap", "method": {"name": "HSE06, without phonons or spin–orbit coupling, but for the values that name the coupling", "program": "dft", "known_error": "In our tests on 13 compounds of Ru, Rh or Os without moments, to which it gave under 2.3 eV, HSE06's gap was always wider than the measured one, by 0.35 eV on average."}, "notes": ["HSE06's band edges were sought on its k-mesh, at points where the ground state's bands lie at or near their edges, and where its own levels pointed to a narrower gap. So a place that symmetry doesn't fix is usually taken from those bands, and is only rough.", "The change that spin–orbit coupling makes to the gap is from HSE06 made self-consistent with it.", "Coordinates of k are in the reciprocal axes of the conventional cell.", "The remaining notes are on the crystal's structure and ground state.", "A real form can lie above another if it is made at high pressure or temperature. DFT can also misrank two forms, as r²SCAN puts rutile above anatase, and hcp Co above bcc.", "The ground state's two gaps alone don't show whether spin–orbit coupling has inverted the bands."], "caution": "The crystal's structure or ground state is in some doubt; see the notes after the results.", "structure": {"cell": {"a": 5.853, "b": 7.757, "c": 5.361}, "sites": [["Bi", "4c", 0.063, 0.25, 0.4846], ["Rh", "4a", 0, 0, 0], ["O", "4c", 0.4589, 0.25, 0.6179], ["O", "8d", 0.1865, 0.5428, 0.6723]], "relaxed_in": "r²SCAN", "starting_structure": "a calculated one from the Materials Project"}, "values": {"band_gap_eV": 1.71, "gap_type": "indirect", "valence_top_at": "near k = (0.32, 0, 0.23)", "conduction_bottom_at": "near k = (0, 0.27, 0)", "least_direct_gap_eV": 1.98, "least_direct_gap_at": "near k = (0.25, 0, 0.25)", "band_gap_with_spin_orbit_eV": 1.66, "least_direct_gap_with_spin_orbit_eV": 1.95}, "measured": ["Measured: band gap 1.3 eV (powder, diffuse reflectance)."], "ground_state": {"method": "r²SCAN", "program": "dft", "energy_above_hull_meV_per_atom": 25, "band_gap_eV": 0.64, "band_gap_with_spin_orbit_eV": 0.61, "magnetic_order": "none"}, "notes_on_the_results": {"notes": ["The remaining notes are on the crystal's structure and ground state.", "Another structure of this formula, one built by analogy with a form of CaRhO₃, in space group Cmcm, lies 25 meV per atom below the crystal."]}, "run_times": {"this_property": ["HSE06 single point with band energies, 3 runs (20 atoms): from 1.8 min (36 k-points, bands at 5 k-points) to 2.6 min (64 k-points, bands at 4 k-points) on 16 vCPUs (AMD EPYC), summing to 6.7 min.", "HSE06+SOC single point with band energies (20 atoms, 54 k-points, bands at 3 k-points): 8.9 min on 32 vCPUs (AMD EPYC).", "Together these used 6.5 vCPU-hours."]}}